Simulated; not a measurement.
{"formula": "MoCoRh2", "space_group": "Cmcm", "property": "relaxed structure and formation energy", "method": {"name": "r²SCAN", "program": "dft", "known_error": "On magnetic metals in our tests, it missed measured formation enthalpies by 0.08 eV per atom and volumes by 2% on average. Its competing phases and elements may have used any of our builds. Put on one zero, their energies agreed within 0.13 meV per atom in nine of ten, but about one magnetic run in fifty ended in another state."}, "notes": ["A learned potential took the relaxation's first steps, and DFT finished it. No distortion of lower symmetry was looked for, except any that an order of spins or orbitals brings, so the crystal may be unstable against one.", "The hull is built from a list of measured and predicted phases of these elements, in the same method. Most of those were relaxed by a learned potential and then loosely by DFT, which in a few left the potential's cell as it was.", "In our tests the cohesive energies of 22 transition metals missed by 0.4 eV per atom on average, and a compound carries its elements' errors in proportion.", "The states at the Fermi level are averaged over about 0.1 eV.", "The formation energy is relative to bcc Mo, ferromagnetic fcc Co (lower in r²SCAN than its usual form) and fcc Rh.", "Our list of phases has no other structure of this formula, so none was compared.", "r²SCAN puts the magnetic metals Cr, Fe and Co too low in energy beside many of their compounds, so one that has been made can seem unstable, most of all where that element is among its competing phases. In our tests, the formation energies of CoSb, Co₂P, Zr₂Co, HfCo₂, FeGe, FeSi and Cr₃Si lay about 0.1 to 0.2 eV per atom above measured ones, but those of Pt's alloys with Cr or Fe (CrPt₃, FePt, FePt₃ and Fe₃Pt) lay about as far below.", "r²SCAN can give a metal moments that are too large, or that the real one lacks, and can choose the wrong order."], "values": {"formation_energy_eV_per_atom": -0.155, "energy_above_hull_meV_per_atom": 37, "cohesive_energy_eV_per_atom": 5.46, "band_gap_eV": 0.0, "states_at_fermi_level_per_eV_per_atom": 0.62, "unenhanced_sommerfeld_coefficient_mJ_per_K2_per_mol_of_atoms": 1.45, "density_g_per_cm3": 11.2, "volume_Å3_per_atom": 13.37, "magnetic_order": "antiferromagnetic", "kind_of_order_is_decided_in_this_method": true, "net_moment_μB_per_formula_unit": 0.0, "dimensions_of_bonding": 3, "is_polar": false, "nearest_neighbours_Å": {"Mo–Rh": 2.59, "Co–Rh": 2.62}, "neighbours": {"Mo": "8 Rh (2 at 2.59, 4 at 2.65 and 2 at 2.77 Å) and 4 Co (2 at 2.63 and 2 at 2.69 Å) [anticuboctahedron]", "Co": "8 Rh (4 at 2.62, 2 at 2.66 and 2 at 2.70 Å) and 4 Mo (2 at 2.63 and 2 at 2.69 Å) [anticuboctahedron]", "Rh": "4 Mo (1 at 2.59, 2 at 2.65 and 1 at 2.77 Å), 4 Co (2 at 2.62, 1 at 2.66 and 1 at 2.70 Å) and 4 Rh (1 at 2.65, 2 at 2.71 and 1 at 2.73 Å) [anticuboctahedron]"}, "shortest_distances_of_other_pairs_Å": {"Co–Co": 3.74, "Mo–Mo": 3.74}, "lowest_mixture_of_other_formulas": [{"formula": "MoRh2", "space_group": "Pnma", "share_of_atoms": 0.75, "formation_energy_eV_per_atom": -0.256, "structure_is_from": "Alexandria"}, {"formula": "Co", "share_of_atoms": 0.25}], "energy_above_that_mixture_meV_per_atom": 37}, "structure": {"cell": {"a": 5.379, "b": 9.275, "c": 4.288}, "sites": [["Mo", "4c", 0, 0.1707, 0.25], ["Co", "4c", 0, 0.6651, 0.25], ["Rh", "8g", 0.2466, 0.411, 0.25]], "relaxed_in": "r²SCAN", "before_relaxation": {"source": "a calculated one from the Open Quantum Materials Database", "space_group": "Cmcm", "cell": {"a": 5.401, "b": 9.362, "c": 4.275}, "sites": [["Mo", "4c", 0, 0.1712, 0.25], ["Co", "4c", 0, 0.6667, 0.25], ["Rh", "8g", 0.2455, 0.4135, 0.25]]}}, "run_times": {"relaxation_and_ground_state": ["The learned potential PET-OMat, first guess at the structure, which DFT may not use (8 atoms): 7 s on 4 vCPUs (Intel Xeon).", "r²SCAN single point, 6 runs (8 atoms): from 10 s (96 k-points, spin-polarised) to 30 s (300 k-points, spin-polarised, light settings) on 4 vCPUs (Intel Xeon), summing to 1.9 min.", "r²SCAN single point, 9 runs (spin-polarised): from 13 s (16 atoms, 150 k-points, light settings) to 26 s (8 atoms, 864 k-points) on 16 vCPUs (Intel Xeon), summing to 3.0 min.", "r²SCAN relaxation, 3 runs (spin-polarised): from 19 s (8 atoms, 360 k-points, 5 steps) to 23 s (16 atoms, 180 k-points, 4 steps) on 16 vCPUs (Intel Xeon), summing to 61 s.", "r²SCAN single point with band energies (16 atoms, 432 k-points, bands at 195 k-points, spin-polarised): 72 s on 16 vCPUs (Intel Xeon).", "Together these used 92 vCPU-minutes."]}}